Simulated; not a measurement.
{"formula": "CaRuO3", "space_group": "I4/mcm", "property": "magnetocrystalline anisotropy and orbital moments", "method": {"name": "r²SCAN with spin–orbit coupling, by second variation with a local stand-in for r²SCAN's exchange–correlation kernel in the spins' response", "program": "dft", "known_error": "On 20 ferromagnetic metals in our tests, given their measured structures and orders, it had the measured easy direction for 15 and the anisotropy constant within a factor of two for 10, but another order can reverse its sign."}, "notes": ["These values belong to the calculated collinear order, which may well not be the real one, and another order would have others.", "The finest k-mesh has 2,744 points, with 73 empty bands and a smearing of 0.1 eV.", "An element's sites are numbered as they come in the structure.", "The remaining notes are on the crystal's structure and ground state.", "Without a U, r²SCAN can turn an insulating oxide or halide with moments into a metal.", "r²SCAN can give a metal moments that are too large, or that the real one lacks, and can choose the wrong order."], "caution": "The crystal's structure or ground state is in some doubt; see the notes after the results.", "structure": {"cell": {"a": 5.377, "c": 7.907}, "sites": [["Ca", "4b", 0, 0.5, 0.25], ["Ru", "4c", 0, 0, 0], ["O", "4a", 0, 0, 0.25], ["O", "8h", 0.1815, 0.6815, 0]], "relaxed_in": "r²SCAN", "starting_structure": "a calculated one from the Alexandria database"}, "values": {"anisotropy_constant_MJ_per_m3": null}, "ground_state": {"method": "r²SCAN", "program": "dft", "energy_above_hull_meV_per_atom": 53, "magnetic_order": "ferromagnetic"}, "notes_on_the_results": {"notes": ["None of the figures below is given as a value, since it is an oxide or a halide that comes out as a metal, which is often false and then spoils the anisotropy.", "Spin–orbit coupling is added to the collinear state by second variation. In r²SCAN the spin moments within atomic spheres are Ru 1.12, O1 0.16, O2 0.17 μB. The net spin moment gives μ₀M = 0.41 T.", "The easy axis comes out as c. Spins at right angles to it, along a, cost 1.04 meV per magnetic atom more, so K = 2.93 MJ/m³, to within about 0.25 from the k-points and their smearing.", "Orbital moments within atomic spheres, in second variation, with the spins along c and then along a, and positive where parallel to the atom's spin: Ru 0.042 and 0.028; O1 0.004 and 0.006; O2 0.005 and 0.005 μB.", "The remaining notes are on the crystal's structure and ground state.", "The crystal lies 53 meV per atom above another structure of this formula, a measured one (COD 1533864) in space group Pnma.", "The Ru ions lie on a symmetry axis and, by a rough count from the net moment, may have their d level partly filled, and no run started from a Jahn–Teller distortion that alternates from ion to ion. So r²SCAN could have missed a gap that needs such a distortion, or an order of the orbitals or charges.", "The ground state leaves out spin–orbit coupling, which is strong on Ru, and can change or remove the moments, and with them the order and any gap."]}, "run_times": {"this_property": ["r²SCAN single point with force-theorem magnetic anisotropy (10 atoms, 7×7×7 k-mesh, spin-polarised): 63 s on 4 vCPUs (Intel Xeon).", "r²SCAN single point with force-theorem magnetic anisotropy (10 atoms, 7×7×7 k-mesh, 14×14×14 k-mesh for the non-self-consistent bands, spin-polarised): 36 s on 16 vCPUs (AMD EPYC).", "pymatgen, Ewald sums of magnetic dipoles: 1 s on 4 vCPUs (AMD EPYC).", "Together these used 14 vCPU-minutes."]}}